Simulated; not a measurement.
{"formula": "SrYSn6", "space_group": "P4/mmm", "property": "plasma frequency and Fermi velocity", "method": {"name": "r²SCAN", "program": "The DFT code and BoltzTraP2 26.3.1", "known_error": "In our tests on 28 metals, its plasma frequencies missed the measured ones by 13% in the median and were mostly too high, most of all in the magnets Fe and FeSn, at 1.7 and 2.6 times the measured."}, "notes": ["BoltzTraP2 interpolated the bands from 11368 irreducible k-points. The sums over the Fermi surface are at 300 K, without spin–orbit coupling. The plasma frequency is Drude's, unscreened. All electrons are taken to have one mean free path λ, which isn't calculated. Correlations that make electrons heavier are left out.", "The remaining notes are on the crystal's structure and ground state.", "r²SCAN puts grey tin, the reference for Sn, about 0.1 eV per atom too far below white tin, the metal (against the real difference in Mehl et al., arXiv:2010.07168). So a metal's formation energy can be about 0.1 eV too high for each Sn atom, as our fit to measured intermetallics also finds, with a wide scatter. That changes its energy above the hull only where elemental Sn is a competing phase."], "values": {"plasma_frequency_eV": 6.05, "rms_fermi_velocity_1e5_m_per_s": 9.28, "resistivity_times_mean_free_path_1e-16_ohm_m2": 13.3, "lowest_plasma_frequency_eV": 6.04, "highest_plasma_frequency_eV": 6.06, "resistivity_times_mean_free_path_along_best_axis_1e-16_ohm_m2": 13.0, "resistivity_times_mean_free_path_along_worst_axis_1e-16_ohm_m2": 13.4}, "structure": {"cell": {"a": 4.788, "c": 9.436}, "sites": [["Sr", "1a", 0, 0, 0], ["Y", "1b", 0, 0, 0.5], ["Sn", "1c", 0.5, 0.5, 0], ["Sn", "1d", 0.5, 0.5, 0.5], ["Sn", "4i", 0, 0.5, 0.2574]], "relaxed_in": "r²SCAN", "starting_structure": "a calculated one from the Alexandria database"}, "ground_state": {"method": "r²SCAN", "program": "dft", "energy_above_hull_meV_per_atom": 72, "magnetic_order": "none"}, "notes_on_the_results": {"notes": ["The plasma frequency is 6.04 eV in the ab plane and 6.06 along c, with a root mean square of 6.05. On their own k-mesh, these sums have 0.44 states per eV and atom at the Fermi level.", "The resistivity times λ is 13.4 × 10⁻¹⁶ Ω m² in the ab plane and 13.0 along c, with a harmonic mean of 13.3."]}, "run_times": {"this_property": ["r²SCAN single point with band energies, 2 runs (8 atoms, 192 k-points): 17 s (bands at 50 k-points) and 24 s (bands at 105 k-points) on 4 vCPUs (AMD EPYC).", "r²SCAN single point with band energies, 16 runs (8 atoms, 192 k-points): from 10 s (bands at 252 k-points) to 49 s (bands at 2,273 k-points) on 16 vCPUs (AMD EPYC), summing to 7.2 min.", "BoltzTraP2, band interpolation and Boltzmann transport, 5 runs (8 atoms, 6 bands): from 7 s (50 irreducible k-points) to 26 s (1,575 irreducible k-points) on 4 vCPUs (AMD EPYC), summing to 66 s.", "BoltzTraP2, band interpolation and Boltzmann transport, 2 runs (8 atoms, 6 bands): 86 s (4,200 irreducible k-points) and 11 min (11,368 irreducible k-points) on 32 vCPUs.", "Together these used 8.9 vCPU-hours."]}}